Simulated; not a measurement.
{"formula": "Mg2Al2Se5", "space_group": "P-3m1", "property": "infrared spectrum", "method": {"name": "r²SCAN+rVV10, from the harmonic vibrations at Γ and the Born charges, with the response to a field in r²SCAN", "program": "dft", "known_error": "In our tests of r²SCAN on 200 measured infrared and Raman lines of 41 crystals, half of the frequencies were within 1.6% and nine in ten within 7%, soft ones worst, but no intensity was compared with a measurement."}, "notes": ["By symmetry, the optical modes are 4A1g + 4Eg, seen in Raman spectra alone; and 4A2u + 4Eu, seen in infrared spectra alone.", "The lines are at their harmonic, transverse frequencies. Stability away from Γ wasn't calculated. Intensities are areas, averaged over directions and for a mole of the formula as it's written. A relative one has the largest as 100, and is null where symmetry forbids the line. Brackets give the direction of the field that is absorbed. Only the main shares of the kinetic energy are given. A line with no motion named may still stretch bonds.", "The remaining notes are on the crystal's structure and ground state.", "The gap in r²SCAN+rVV10 is typically 20 to 30% too narrow, by our tests."], "values": {"infrared_active_lines": 8, "strongest_line_cm-1": 285, "its_intensity_km_per_mol": 1289, "total_intensity_km_per_mol": 3214, "highest_polar_longitudinal_frequency_cm-1": 480, "lines": [{"frequency_cm-1": 38, "symmetry": "Eg", "relative_intensity": null, "raman_active": true, "kinetic_energy": "Se 76%, Al 22%"}, {"frequency_cm-1": 47, "symmetry": "Eu (⊥ c)", "relative_intensity": 0, "raman_active": false, "kinetic_energy": "Se 78%"}, {"frequency_cm-1": 70, "symmetry": "Eg", "relative_intensity": null, "raman_active": true, "kinetic_energy": "Se 84%"}, {"frequency_cm-1": 74, "symmetry": "A1g", "relative_intensity": null, "raman_active": true, "kinetic_energy": "Se 84%"}, {"frequency_cm-1": 100, "symmetry": "Eu (⊥ c)", "relative_intensity": 3, "raman_active": false, "kinetic_energy": "Se 99%"}, {"frequency_cm-1": 130, "symmetry": "A2u (∥ c)", "relative_intensity": 0, "raman_active": false, "kinetic_energy": "Se 90%"}, {"frequency_cm-1": 189, "symmetry": "A1g", "relative_intensity": null, "raman_active": true, "kinetic_energy": "Se 92%"}, {"frequency_cm-1": 197, "symmetry": "A2u (∥ c)", "relative_intensity": 2, "raman_active": false, "kinetic_energy": "Se 93%"}, {"frequency_cm-1": 225, "symmetry": "Eu (⊥ c)", "relative_intensity": 78, "raman_active": false, "kinetic_energy": "Mg 81%, Se 19%"}, {"frequency_cm-1": 229, "symmetry": "Eg", "relative_intensity": null, "raman_active": true, "kinetic_energy": "Mg 85%"}, {"frequency_cm-1": 285, "symmetry": "Eg", "relative_intensity": null, "raman_active": true, "kinetic_energy": "Al 75%, Se 25%", "motion": "stretches Al–Se"}, {"frequency_cm-1": 285, "symmetry": "Eu (⊥ c)", "relative_intensity": 100, "raman_active": false, "kinetic_energy": "Al 75%, Se 25%", "motion": "stretches Al–Se"}, {"frequency_cm-1": 285, "symmetry": "A2u (∥ c)", "relative_intensity": 39, "raman_active": false, "kinetic_energy": "Mg 78%, Se 22%"}, {"frequency_cm-1": 328, "symmetry": "A1g", "relative_intensity": null, "raman_active": true, "kinetic_energy": "Mg 92%"}, {"frequency_cm-1": 460, "symmetry": "A2u (∥ c)", "relative_intensity": 27, "raman_active": false, "kinetic_energy": "Al 84%, Se 15%", "motion": "stretches Al–Se"}, {"frequency_cm-1": 479, "symmetry": "A1g", "relative_intensity": null, "raman_active": true, "kinetic_energy": "Al 83%, Se 17%", "motion": "stretches Al–Se"}]}, "structure": {"cell": {"a": 3.873, "c": 16.034}, "sites": [["Mg", "2d", "1/3", "2/3", 0.099], ["Al", "2d", "1/3", "2/3", 0.67], ["Se", "1a", 0, 0, 0], ["Se", "2d", "1/3", "2/3", 0.3956], ["Se", "2d", "1/3", "2/3", 0.8126]], "relaxed_in": "r²SCAN+rVV10", "starting_structure": "a calculated one from the Materials Project"}, "ground_state": {"method": "r²SCAN+rVV10", "program": "dft", "energy_above_hull_meV_per_atom": 17, "magnetic_order": "none"}, "notes_on_the_results": {"notes": ["The Born charges, as means over directions and each element's atoms, are 2.26 for Mg, 2.43 for Al and −1.88 for Se."]}, "run_times": {"this_property": ["r²SCAN+rVV10 finite-difference Γ-point phonons with their ground state (9 atoms, 98 k-points): 37 s on 16 vCPUs (AMD EPYC).", "r²SCAN DFPT permittivity and Born charges with their ground state (9 atoms, 98 k-points, 300-point k-mesh for the density and further k-points of its own for the field's response): 29 s on 16 vCPUs (AMD EPYC).", "Together these used 18 vCPU-minutes."]}}